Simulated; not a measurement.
{"formula": "NiSbSe4", "space_group": "P2/m", "property": "magnetic ground state among collinear orders", "method": {"name": "r²SCAN+rVV10", "program": "dft", "known_error": "On metals of V to Ni other than oxides and halides in our tests, it told rightly whether a magnet has a net moment or is an antiferromagnet in 82 of 96, made strong magnets' net moments 14% too large on average, and gave moments to 13 of 22 that have no magnetic order. Its competing phases and elements may have used any of our builds. Put on one zero, their energies agreed within 0.13 meV per atom in nine of ten, but about one magnetic run in fifty ended in another state."}, "notes": ["The moments are spins alone, and a site's is that within a sphere whose radius is about 0.4 of its atom's shortest bond.", "The values with spin–orbit coupling rest on a further run, with no atom moved and the spins started along c. All the others leave it out.", "Plain r²SCAN's moments in the antiferromagnetic metals that we tested were about right where the measured ones are large, but 1 to 2 μB too high where those are about 2 μB or less. Plain r²SCAN also gives moments, small or large, to many metals that have no magnetic order.", "Without a U, r²SCAN+rVV10 can turn an insulating sulfide or selenide with moments into a metal, as r²SCAN did GaV₄S₈ in our tests, though most such metals had no gap in HSE06 either."], "caution": "Some of these results are doubtful; see the notes after them.", "structure": {"cell": {"a": 6.298, "b": 3.669, "c": 6.246, "beta": 108.14}, "sites": [["Ni", "1a", 0, 0, 0], ["Sb", "1e", 0.5, 0.5, 0], ["Se", "2m", 0.2227, 0, 0.7435], ["Se", "2n", 0.2117, 0.5, 0.2354]], "relaxed_in": "r²SCAN+rVV10", "starting_structure": "a calculated one from the Alexandria database"}, "values": {"magnetic_order": "antiferromagnetic", "kind_of_order_is_decided_in_this_method": false, "net_moment_μB_per_formula_unit": 0.0, "site_moments_μB": {"Ni": [0.55, -0.55]}, "with_spin_orbit": {"sizes_of_spin_moments_μB": {"Ni": 0.59}}, "without_it_on_the_same_k_points": {"sizes_of_spin_moments_μB": {"Ni": 0.57}}, "list_of_orders": [{"order": "the ground state's order (spins opposed in all of the Ni–Ni pairs at 3.66 Å, all at 6.27 Å and all at 6.30 Å)", "energy_meV_per_magnetic_atom": -2.7}, {"order": "spins opposed in none of the Ni–Ni pairs at 3.66 Å, none at 6.27 Å and all at 6.30 Å (0.4 μB on Ni)", "energy_meV_per_magnetic_atom": -1.3}, {"order": "parallel spins", "energy_meV_per_magnetic_atom": 0}, {"order": "spins opposed in none of the Ni–Ni pairs at 3.66 Å, all at 6.27 Å and none at 6.30 Å (0.3 μB on Ni)", "energy_meV_per_magnetic_atom": 2.9}]}, "ground_state": {"method": "r²SCAN+rVV10", "program": "dft", "energy_above_hull_meV_per_atom": 83}, "notes_on_the_results": {"notes": ["By their coarse meshes of k-points, the list's energies can be several meV off.", "The magnetic order is undecided, since the lowest states are too close to rank with confidence. One of them has a net moment of 0.6 μB per formula unit, and the values are for another. Spins are opposed in all of the Ni–Ni pairs at 3.67 Å. The spins form alternating (1 1 −1) layers, 3.0 Å apart. DFT often gives a metal weak moments that the real one lacks, so this one's may not be real.", "This is the lowest state found from 11 collinear starts. The list's distances and energies, per Ni, are from rougher runs with fewer k-points, on the structure relaxed from parallel spins. With the two compared states relaxed and with the full k-points, this state lies 0.6 meV per Ni below parallel spins. The list leaves out further states, from +4.8 up."]}}